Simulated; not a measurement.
{"formula": "Cr2S3", "space_group": "P-31c", "property": "Bader charges", "method": {"name": "r²SCAN, with Bader's analysis of the density", "program": "our DFT code", "known_error": "In our tests on over 100 crystals, our DFT code's and VASP's mean charges of an element differed by 0.01 e in the median, and by about 0.3 e at most, in perchlorates, where our DFT code's match a calculation with all the electrons."}, "notes": ["A Bader charge is not an oxidation state: in a salt it's usually smaller, and in an alloy it also counts how the atoms share the space.", "Our own script averages the atoms' charges, and gives any maximum of the density on a bond between two like atoms of a non-metal or metalloid to those atoms.", "The remaining notes are on the crystal's structure and ground state.", "r²SCAN can choose the wrong magnetic order, or give one to a crystal that really has none."], "caution": "The crystal's structure or ground state is in some doubt; see the notes after the results.", "structure": {"cell": {"a": 5.953, "c": 11.267}, "sites": [["Cr", "2b", 0, 0, 0], ["Cr", "2c", "1/3", "2/3", 0.25], ["Cr", "4f", "1/3", "2/3", 0.5127], ["S", "12i", 0.0158, 0.343, 0.1193]], "relaxed_in": "r²SCAN", "starting_structure": "a calculated one from the Materials Project"}, "values": {"mean_charges_e": {"Cr": 1.41, "S": -0.94}, "mean_basin_volumes_Å3": {"Cr": 9.5, "S": 22.5}}, "ground_state": {"method": "r²SCAN", "program": "our DFT code", "energy_above_hull_meV_per_atom": 0, "magnetic_order": "ferrimagnetic", "kind_of_order_is_decided_in_this_method": false}, "notes_on_the_results": {"notes": ["The remaining notes are on the crystal's structure and ground state.", "The magnetic order is undecided, since the lowest states are too close to rank with confidence.", "In its magnetic order, a distortion shifts atoms by up to 0.04 Å, which is averaged out in the structure that is given.", "Without a U, the gap in r²SCAN of a compound with moments on an open d shell can be several times too narrow."]}, "run_times": {"this_property": ["Our DFT code, r²SCAN single point with Bader charges (20 atoms, 144 k-points, spin-polarised): 32 s on 16 vCPUs (AMD EPYC)."]}}